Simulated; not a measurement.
{"formula": "(H3O)CdCl3", "space_group": "Pnma", "property": "lattice thermal conductivity", "of": {"temperature_K": 600}, "method": {"name": "the phonons' Boltzmann equation with three-phonon, four-phonon and isotope scattering, and wave-like tunnelling between branches, on forces from r²SCAN+rVV10", "program": "The DFT code, phono3py 4.13 and FourPhonon 1.3, with our own scripts for the force constants", "known_error": "In our tests near 300 K, some in PBEsol, crystals that were too anharmonic for this method or had imaginary modes came out at 0.3 to 4 times the measured value."}, "notes": ["The crystal is taken as perfectly ordered, and any mixing of its elements on one kind of site, as in a solid solution, would usually lower the conductivity, and greatly if their masses differ widely.", "An element's sites are numbered in the order in which the structure lists them.", "Wavevectors q are in the reciprocal axes of the conventional cell.", "The remaining notes are on the crystal's structure and ground state.", "The gap in r²SCAN+rVV10 is typically 20 to 30% too narrow, by our tests."], "caution": "Some of these results are doubtful; see the notes after them.", "values": {"conductivity_W_per_m_K": null}, "structure": {"cell": {"a": 8.803, "b": 4.044, "c": 14.829}, "sites": [["Cd", "4c", 0.2025, 0.25, 0.026], ["O", "4c", 0.4505, 0.25, 0.799], ["H", "4c", 0.4374, 0.25, 0.7321], ["H", "8d", 0.0197, 0.0546, 0.6883], ["Cl", "4c", -0.0153, 0.25, 0.9031], ["Cl", "4c", 0.1566, 0.25, 0.4635], ["Cl", "4c", 0.3108, 0.25, 0.1891]], "relaxed_in": "r²SCAN+rVV10", "starting_structure": "a calculated one from the Materials Project"}, "ground_state": {"method": "r²SCAN+rVV10", "program": "dft", "energy_above_hull_meV_per_atom": 26, "magnetic_order": "none"}, "notes_on_the_results": {"notes": ["The conductivity isn't settled, since in displacements as large as thermal motion's at 600 K the cubic forces are 32.5% of the harmonic ones, and we trust force constants of the lattice at rest only up to 30%. The fitted force constants give no imaginary phonon.", "Its phonons' widths are on average 65.1% of their frequencies, counting none as over 100%, where we trust this perturbation theory only up to 8%. Without four-phonon scattering, whose calculated rates are unsure once they are so high, the mean width would be 23.3%. Much of the heat would pass by tunnelling between modes, which this method overestimates in a crystal of weakly bound layers, chains or molecules. The solution itself came to 1.77 W/(m K), as a mean over directions. That and the figures below may be far off, and count as no values. In our tests, crystals that were too anharmonic mostly came out at 0.4 to 0.9 times their measured conductivities, but CuI at 4 times. The force constants were fitted to the forces in 46 randomly displaced supercells, with Born charges found by perturbation theory with r²SCAN.", "By direction, the solution came to 1.40 W/(m K) along a, 2.22 along b and 1.68 along c. The lowest isn't settled, since much of it is tunnelling between modes, which this method overestimates across weakly bound layers or chains. The middle principal value, 1.68, may be too high, since 97% of it is tunnelling between modes, which this method overestimates across weakly bound chains or molecules.", "The heat capacity is 1.96 MJ/(m³ K). In displacements as large as classical thermal motion's, the cubic forces are 32% of the harmonic ones. The strongest bonds set that figure, which says little of a loosely held atom. Over all the modes, most of which carry little heat, the phonons' widths are on average 65.1% of their frequencies, and would be 23.3% without four-phonon scattering. Four-phonon collisions make 46% of the scattering of those that carry the heat.", "Half of the heat is carried by phonons below 25 cm⁻¹, and nine tenths below 97, in a spectrum that reaches 3237 and whose widest gap runs from 1686 to 2727. Half is carried by free paths of over 1.4 nm, in modes that hold 0.76% of the heat capacity. Half is carried by phonons that are faster than 1.4 km/s, and half by those that live longer than 0.94 ps. These medians follow whichever modes still carry the heat, so more scattering can raise them.", "By frequency, in steps of 25 cm⁻¹ from zero, the shares of the heat are 51, 27, 8, 4, 1, 1, 0, 0, 1 and 2%, with 4% above 250. By branch, counted from the lowest at each wavevector, the first 6 carry 23, 22, 11, 6, 9 and 3%, and the other 90 together 26%.", "These are the 8 modes with the largest shares of the heat on this mesh of 165 wavevectors, each with its number of equivalent wavevectors, its frequency, speed and lifetime, and their joint share: branch 1 at q = (0, 1/11, 0), ×2, 11 cm⁻¹, 1.5 km/s, 8.2 ps, 4.7%; branch 3 at q = (1/5, 0, 0), ×2, 19 cm⁻¹, 2.2 km/s, 3.4 ps, 4.2%; branch 2 at q = (0, 0, 1/3), ×2, 11 cm⁻¹, 1.4 km/s, 8.2 ps, 4.1%; branch 2 at q = (1/5, 1/11, 1/3), ×8, 19 cm⁻¹, 1.5 km/s, 2.2 ps, 3.5%; branch 1 at q = (1/5, 0, 1/3), ×4, 14 cm⁻¹, 1.3 km/s, 4.1 ps, 2.9%; branch 5 at q = (0, 0, 1/3), ×2, 20 cm⁻¹, 2.5 km/s, 1.9 ps, 2.9%; branch 2 at q = (1/5, 1/11, 0), ×4, 17 cm⁻¹, 1.5 km/s, 2.7 ps, 2.6%; branch 2 at q = (0, 1/11, 0), ×2, 15 cm⁻¹, 2.1 km/s, 2.4 ps, 2.6%. The modes nearest Γ also stand for the longer waves that the mesh misses, so their shares, and those of the lowest frequencies, depend on the mesh. The four-phonon rates are sampled at random, so the lifetime and share of a mode that is scattered mostly that way can be far off.", "It would be 5% higher without four-phonon scattering, the same with one isotope of each element, and the same by relaxation times, which treat every collision as resisting the flow. Tunnelling between modes gives 96% of it, or 1.7 W/(m K), which is left out of the shares of the heat above. In grains of 100 nm, whose walls scatter every phonon, it is 1.77 W/(m K), or 100% as much. That includes 1.7 W/(m K) of tunnelling, which was calculated again with the walls' scattering added to the modes' widths. Of the heat in those grains, tunnelling aside, half is carried below 25 cm⁻¹ and nine tenths below 101, and the lowest three branches carry 55%. Tunnelling isn't calculated again for the mean values without four-phonon scattering and with one isotope of each element, but is held at 1.7 W/(m K).", "By the fitted force constants, the lowest optical mode at Γ is 20 cm⁻¹, moving the atoms mostly along a, with 55% of its kinetic energy on Cd and 41% on Cl (17% on Cl2 and 15% on Cl1); and the lowest mode of the waves that double the cell, at q = (0, 0, 1/2), is 13 cm⁻¹, moving the atoms mostly along a, with 51% of its kinetic energy on Cd and 43% on Cl (15% on Cl1 and 15% on Cl2). Under 40 cm⁻¹ the fit can be off by tens of cm⁻¹, and can hide a weak instability. A mode can be low because its atoms are heavy, so these shares needn't show which atom is held most loosely.", "At 600 K its phonons are strongly damped. Heat then also shifts their frequencies, which is left out, and can change the value by a third or more. The widths and the four-phonon share may be too high, and the conductivity too low, since the crystal has stiff bonds, with phonons up to 3237 cm⁻¹, and where such bonds swing, as in a molecular ion, this method can overstate four-phonon scattering. Hydrogen's zero-point motion is large, and its effect on the force constants is left out. In our test, r²SCAN gave LiH 1.5 times its measured conductivity, and NaH 3 times a pressed pellet's.", "In its harmonic spectrum, by frozen waves, a mode at Γ or on the zone's boundary is too soft, beside the calculation's noise, to be sure of its frequency or that it's real.", "The remaining notes are on the crystal's structure and ground state.", "The crystal's relaxation moved far from the starting structure."]}, "run_times": {"this_property": ["Drawing of randomly displaced supercells: 2 s on 4 vCPUs (Intel Xeon).", "r²SCAN+rVV10 single point, 50 runs: from 8 s (96 atoms, 2 k-points) to 30 s (160 atoms, 4 k-points) on 16 vCPUs (AMD EPYC), summing to 12 min.", "r²SCAN DFPT permittivity and Born charges with their ground state (32 atoms, 20 k-points, further k-points of its own for the field's response): 21 s on 16 vCPUs (AMD EPYC).", "phono3py and FourPhonon, phonon Boltzmann transport with three-phonon scattering and randomly sampled four-phonon processes, after a fit of force constants to given forces (32 atoms, 165 three-phonon q-points): 5.5 min on 16 vCPUs (Intel Xeon).", "Together these used 4.6 vCPU-hours."]}}